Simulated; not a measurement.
{"formula": "Ba2Cr3As2O2", "space_group": "I4/mmm", "property": "altermagnetism and spin splitting", "method": {"name": "r²SCAN", "program": "dft", "known_error": "Its classing of a given order agreed with a second analysis for all 137 antiferromagnets in our tests, so it is as sure as the calculated order and structure."}, "notes": ["These values belong to the calculated collinear order, which may well not be the real one, and another order would have others.", "The remaining notes are on the crystal's structure and ground state.", "r²SCAN can give a metal moments that are too large, or that the real one lacks, and can choose the wrong order.", "r²SCAN's large moments on Cr made several metals' volumes over 5% too large in our tests.", "r²SCAN puts the magnetic metals Cr, Fe and Co too low in energy beside many of their compounds, so this crystal's energy above the hull may be too high."], "structure": {"cell": {"a": 4.089, "c": 20.634}, "sites": [["Ba", "4e", 0, 0, 0.4109], ["Cr", "2a", 0, 0, 0], ["Cr", "4d", 0, 0.5, 0.25], ["As", "4e", 0, 0, 0.1768], ["O", "4c", 0, 0.5, 0]], "relaxed_in": "r²SCAN", "starting_structure": "a calculated one from the Open Quantum Materials Database"}, "values": {"is_altermagnet": false, "largest_spin_moment_within_a_sphere_μB": 3.13}, "measured": ["Measured: ordered moment 3.3 μB (for Cr, neutron powder diffraction).", "Measured: ordered moment 2.298 μB (for Cr, neutron powder diffraction)."], "ground_state": {"method": "r²SCAN", "program": "dft", "energy_above_hull_meV_per_atom": 17, "magnetic_order": "antiferromagnetic"}, "notes_on_the_results": {"notes": ["In the calculated order, spins are opposed in all of the Cr2–Cr2 pairs at 2.89 Å and in none of the Cr1–Cr1 pairs at 4.09 Å. An element's sites are numbered as they come in the structure. The real crystal's pattern can be another.", "It isn't an altermagnet, since a translation takes one spin's atoms to the other's, which makes the two spins' bands the same at every k-point. None of the orders that were searched is one."]}}